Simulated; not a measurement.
{"formula": "Zn2Ge2AsP3", "space_group": "C2", "property": "lattice thermal conductivity", "of": {"temperature_K": 300}, "method": {"name": "the phonons' Boltzmann equation with three-phonon, four-phonon and isotope scattering, and wave-like tunnelling between branches, on forces from r²SCAN", "program": "The DFT code, phono3py 4.13 and FourPhonon 1.3, with our own scripts for the force constants", "known_error": "In our test of r²SCAN near 300 K on 44 crystals that are bonded in three dimensions, it lay typically 13% above single crystals' measured values and 50% above polycrystals', and one in ten was off by a factor of 2."}, "notes": ["As and P are ordered here on sites with like surroundings, over which a real sample may mix them at random. The conductivity is the ordered model's. Scattering by disorder is left out, so the disordered alloy's may be several times lower, above all where it mixes unlike masses.", "The conductivity is a mean over directions, for the perfect lattice as it is at 0 K, whether or not that survives to this temperature.", "The force constants were fitted to the forces in 178 randomly displaced supercells, with Born charges found by perturbation theory with r²SCAN.", "The strongest bonds set the cubic forces' share, which says little of a loosely held atom.", "The carriers' medians are weighted by the heat that each mode carries, and that of the free path needn't be the product of the other two. These medians follow whichever modes still carry the heat, so more scattering can raise them.", "Branches are counted from the lowest at each wavevector.", "The phonons' mesh has 1,430 wavevectors, and a listed mode's share of the heat is that of all its equivalent wavevectors together. The modes nearest Γ also stand for the longer waves that the mesh misses, so their shares, and those of the lowest frequencies, depend on the mesh.", "The grains' walls are taken to scatter every phonon. The values by axis within one grain have the bulk crystal's tunnelling.", "An element's sites are numbered in the order in which the structure lists them.", "Wavevectors q are in the reciprocal axes of the conventional cell.", "The remaining notes are on the crystal's structure and ground state.", "The gap in r²SCAN is typically 20 to 30% too narrow, by our tests."], "values": {"conductivity_W_per_m_K": 28, "conductivity_by_axis_W_per_m_K": {"a": 28, "b": 26, "c": 30}, "principal_conductivities_W_per_m_K": [26, 27, 31], "isotopically_pure_conductivity_W_per_m_K": 29, "conductivity_in_100_nm_grains_W_per_m_K": 8.5, "conductivity_by_axis_within_one_100_nm_grain_W_per_m_K": {"a": 8.2, "b": 8.4, "c": 8.8}, "frequency_below_which_heat_is_carried_in_100_nm_grains_cm-1": {"50%": 75, "90%": 160}, "percent_of_heat_by_the_lowest_three_branches_in_100_nm_grains": 65, "lattice_thermal_diffusivity_mm2_per_s": 16, "isochoric_heat_capacity_MJ_per_m3_K": 1.8, "heat_carriers": {"median_free_path_nm": 360, "median_speed_km_per_s": 3.1, "median_lifetime_ps": 110, "percent_of_heat_capacity_that_carries_half_the_heat": 0.63}, "frequency_below_which_heat_is_carried_cm-1": {"50%": 49, "90%": 102}, "percent_of_heat_by_frequency_cm-1": {"0 to 20": 6, "20 to 40": 31, "40 to 60": 27, "60 to 80": 20, "80 to 100": 6, "100 to 120": 3, "120 to 140": 2, "140 to 160": 2, "over 160": 3}, "percent_of_heat_by_branch": {"1": 35, "2": 27, "3": 25, "4": 1, "5": 1, "6": 1, "7 to 24": 8}, "modes_that_carry_the_most_heat": [{"branch": 3, "at": "q = (0, 1/13, 0)", "equivalent_wavevectors": 2, "frequency_cm-1": 25, "speed_km_per_s": 5.3, "lifetime_ps": 530, "percent_of_heat": 2.8}, {"branch": 3, "at": "q = (1/5, 0, 0)", "equivalent_wavevectors": 2, "frequency_cm-1": 32, "speed_km_per_s": 5.2, "lifetime_ps": 350, "percent_of_heat": 2.4}, {"branch": 3, "at": "q = (1/5, 1/13, 0)", "equivalent_wavevectors": 4, "frequency_cm-1": 45, "speed_km_per_s": 5.5, "lifetime_ps": 190, "percent_of_heat": 2.3}, {"branch": 3, "at": "q = (0, 0, 1/11)", "equivalent_wavevectors": 2, "frequency_cm-1": 35, "speed_km_per_s": 5.7, "lifetime_ps": 280, "percent_of_heat": 2.2}, {"branch": 1, "at": "q = (0, 1/13, 1/11)", "equivalent_wavevectors": 4, "frequency_cm-1": 22, "speed_km_per_s": 2.9, "lifetime_ps": 590, "percent_of_heat": 2.0}, {"branch": 1, "at": "q = (0, 0, 1/11)", "equivalent_wavevectors": 2, "frequency_cm-1": 19, "speed_km_per_s": 3.6, "lifetime_ps": 610, "percent_of_heat": 1.9}, {"branch": 3, "at": "q = (0, 1/13, 1/11)", "equivalent_wavevectors": 4, "frequency_cm-1": 46, "speed_km_per_s": 5.9, "lifetime_ps": 140, "percent_of_heat": 1.9}, {"branch": 1, "at": "q = (1/5, 0, −1/11)", "equivalent_wavevectors": 2, "frequency_cm-1": 19, "speed_km_per_s": 3.4, "lifetime_ps": 640, "percent_of_heat": 1.9}], "heat_capacity_weighted_anharmonic_linewidth_percent_of_frequency": 0.7, "cubic_forces_at_classical_thermal_displacements_percent_of_harmonic": 16, "four_phonon_percent_of_heat_carrying_phonons_scattering": 7, "tunnelling_percent_of_conductivity": 0}, "structure": {"cell": {"a": 12.142, "b": 5.493, "c": 5.511, "beta": 116.76}, "sites": [["Zn", "4c", 0.1291, 0, 0.8699], ["Ge", "4c", 0.1263, 0.5134, 0.381], ["As", "2a", 0, 0.2564, 0], ["P", "2b", 0, 0.7553, 0.5], ["P", "4c", 0.2501, 0.2594, 0.7441]], "relaxed_in": "r²SCAN", "starting_structure": "a calculated one from the Open Quantum Materials Database"}, "ground_state": {"method": "r²SCAN", "program": "dft", "energy_above_hull_meV_per_atom": 4, "magnetic_order": "none"}, "notes_on_the_results": {"notes": ["The direction of the lowest principal value lies along b.", "The conductivity would be 8% higher without four-phonon scattering, and 1% lower in the relaxation-time approximation.", "Our own correction for the longest sound waves, which phono3py's mesh samples poorly, gives 14% of the conductivity.", "By the fitted force constants, the lowest optical mode at Γ is 93 cm⁻¹, with 54% of its kinetic energy on Zn, 19% on Ge, 14% on As and 13% on P (10% on P2); and the lowest mode of the waves that double the cell, at q = (1/2, 1/2, 1/2), is 71 cm⁻¹, with 42% of its kinetic energy on Zn, 30% on As and 18% on Ge.", "A separate calculation of its harmonic spectrum, by frozen waves, found no imaginary mode at its own wavevectors."]}, "run_times": {"this_property": ["Drawing of randomly displaced supercells: 2 s on 4 vCPUs (AMD EPYC).", "r²SCAN single point, 76 runs: from 8 s (40 atoms, 9 k-points) to 16 s (40 atoms, 24 k-points) on 16 vCPUs (AMD EPYC), summing to 14 min.", "r²SCAN single point, 106 runs: from 8 s (24 atoms, 12 k-points) to 28 s (40 atoms, 2×2×2 k-mesh) on 4 vCPUs (AMD EPYC), summing to 33 min.", "r²SCAN DFPT permittivity and Born charges with their ground state (8 atoms, 96 k-points, 384-point k-mesh for the density and further k-points of its own for the field's response): 55 s on 16 vCPUs (AMD EPYC).", "phono3py and FourPhonon, phonon Boltzmann transport with three-phonon scattering and randomly sampled four-phonon processes, after a fit of force constants to given forces (8 atoms, 1,430 three-phonon q-points): 7.2 min on 16 vCPUs (AMD EPYC).", "Together these used 8.0 vCPU-hours."]}}